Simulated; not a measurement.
{"formula": "WFePd4", "space_group": "P4/mmm", "property": "Bader charges", "method": {"name": "r²SCAN, with Bader's analysis of the density", "program": "our DFT code", "known_error": "In our tests on over 100 crystals, our DFT code's and VASP's mean charges of an element differed by 0.01 e in the median, and by about 0.3 e at most, in perchlorates, where our DFT code's match a calculation with all the electrons."}, "notes": ["A Bader charge is not an oxidation state: in a salt it's usually smaller, and in an alloy it also counts how the atoms share the space.", "Our own script averages the atoms' charges, and gives any maximum of the density on a bond between two like atoms of a non-metal or metalloid to those atoms.", "Electrons between the atoms, as in an electride, count as an atom's unless the density has a maximum there.", "The values leave out spin–orbit coupling.", "The remaining notes are on the crystal's structure and ground state.", "r²SCAN puts the magnetic metals Cr, Fe and Co too low in energy beside many of their compounds, so one that has been made can seem unstable, most of all where that element is among its competing phases.", "r²SCAN can give a metal moments that are too large, or that the real one lacks, and can choose the wrong order."], "caution": "The crystal's structure or ground state is in some doubt; see the notes after the results.", "structure": {"cell": {"a": 2.752, "c": 11.566}, "sites": [["W", "1a", 0, 0, 0], ["Fe", "1d", 0.5, 0.5, 0.5], ["Pd", "2g", 0, 0, 0.3464], ["Pd", "2h", 0.5, 0.5, 0.167]], "relaxed_in": "r²SCAN", "starting_structure": "a calculated one from the Alexandria database"}, "values": {"mean_charges_e": {"W": 0.77, "Fe": 0.68, "Pd": -0.36}, "mean_basin_volumes_Å3": {"W": 14.1, "Fe": 10.7, "Pd": 15.7}}, "ground_state": {"method": "r²SCAN", "program": "our DFT code", "energy_above_hull_meV_per_atom": 35, "magnetic_order": "antiferromagnetic", "kind_of_order_is_decided_in_this_method": false}, "notes_on_the_results": {"notes": ["The remaining notes are on the crystal's structure and ground state.", "The magnetic order is undecided, since the lowest states are too close to rank with confidence."]}, "run_times": {"this_property": ["Our DFT code, r²SCAN single point with Bader charges (12 atoms, 648 k-points, spin-polarised): 50 s on 16 vCPUs (Intel Xeon)."]}}